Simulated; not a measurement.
{"formula": "Ba6Rh2PBr3", "space_group": "C2/m", "property": "orbital make-up of the electronic states", "method": {"name": "r²SCAN+rVV10, with Löwdin's projections of the states", "program": "our DFT code", "known_error": "In our tests on 61 crystals, our DFT code and VASP agreed within 0.05 eV on a centre and 1 point on a share nine times in ten, but another choice of orbitals often changes a share by 10 to 60% of itself, and typically moves a centre by 0.1 eV, or by 0.3 for an early metal's d and 0.7 for a metal's p."}, "notes": ["Our DFT code projects the states on free atoms' orbitals, made orthogonal by Löwdin's method, and our own script averages over energy, so counts and shares are approximate.", "A shell's centre is the mean energy of the middle 80% of its filled states, over all its element's atoms, and its marks are the means around their 10% and 90% points. Its count includes its share of the bonds, so a formally empty shell has one too.", "Energies are from the valence-band top, and states are counted down to −12 eV, or −17 for Ba 5p, P 3p and Br 4p. A shell may have gaps between its marks, so its centre is a mean and needn't be a level. Weight in a distant band can pull a mark far out, and the centre too.", "The shares of the highest filled and the lowest empty state are means over any states that are degenerate with them. Those within 0.3 eV can differ, since a flatter band nearby can outweigh that state.", "The empty d shell of Ba is projected on for the shares, and not for the counts.", "The d shell of Ba is wide enough to take in part of the neighbours' states, so its weight in the filled states can be too high.", "These states are calculated without spin–orbit coupling, which would split Ba 5p and Br 4p.", "The remaining notes are on the crystal's structure and ground state.", "In our tests on compounds of Rh, Ir, Pd, Pt or Au with oxygen or a halogen, the gap in r²SCAN+rVV10 was typically 30 to 50% narrower than HSE06's, which may itself be too wide."], "caution": "Some of these results are doubtful; see the notes after them.", "structure": {"cell": {"a": 7.876, "b": 13.642, "c": 8.264, "beta": 108.54}, "sites": [["Ba", "4i", 0.2705, 0, 0.7909], ["Ba", "8j", 0.2398, 0.1701, 0.2092], ["Rh", "4g", 0, 0.3331, 0], ["P", "2a", 0, 0, 0], ["Br", "2d", 0, 0.5, 0.5], ["Br", "4h", 0, 0.1651, 0.5]], "relaxed_in": "r²SCAN+rVV10", "starting_structure": "a calculated one from the Alexandria database"}, "values": {"filled_shells": {"Ba 5p": {"electrons_per_atom": 6.0, "centre_eV": -13.07, "lower_mark_eV": -13.3, "upper_mark_eV": -12.9}, "Rh 4d": {"electrons_per_atom": 9.2, "centre_eV": -0.71, "lower_mark_eV": -1.1, "upper_mark_eV": -0.5}, "P 3p": {"electrons_per_atom": 4.9, "centre_eV": -0.83, "lower_mark_eV": -1.7, "upper_mark_eV": -0.5}, "Br 4p": {"electrons_per_atom": 5.8, "centre_eV": -4.37, "lower_mark_eV": -4.7, "upper_mark_eV": -4.1}}, "shares_within_0.3_eV_of_the_valence_band_top_percent": {"Ba 5d": 44, "P 3p": 3, "Rh 4d": 2, "Br 4p": 2, "the rest": 49}, "shares_within_0.3_eV_of_the_conduction_band_bottom_percent": {"Ba 5d": 70, "P 3p": 5, "Br 4p": 2, "Rh 4d": 1, "the rest": 22}, "shares_of_the_highest_filled_state_percent": {"Ba 5d": 56, "Br 4p": 1, "the rest": 43}, "shares_of_the_lowest_empty_state_percent": {"Ba 5d": 61, "P 3p": 14, "the rest": 25}}, "ground_state": {"method": "r²SCAN+rVV10", "program": "our DFT code", "energy_above_hull_meV_per_atom": 0, "magnetic_order": "none"}, "notes_on_the_results": {"notes": ["The highest energy at which Ba 5p holds most of the states is −12.76 eV, and the next band begins 4.65 eV above that.", "The rest of the states lies in shells that aren't named, such as most elements' outer s, or in no orbital, as between the atoms. At the valence-band top it is so large that the named shells are a poor description. Most metals' empty p shells aren't projected on, so their neighbours' counts and shares take in part of that weight."]}, "run_times": {"this_property": ["Our DFT code, r²SCAN+rVV10 single point with density of states, 2 runs (12 atoms, 4×4×4 k-mesh, 567-point k-mesh for the density of states): 57 to 69 s each on 16 vCPUs (Intel Xeon).", "Of these, the runs added for the analysis of the shells (methods run: r²SCAN+rVV10) used 15 vCPU-minutes.", "Of these, the runs added for the analysis of the band edges (methods run: r²SCAN+rVV10) used 18 vCPU-minutes.", "A calculation may also rest on runs that weren't added for it."]}}